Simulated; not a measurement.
{"fragment": "Cu(hfac)(vtms)", "formula": "CuSiC10H13O2F6", "covered_by": "H*, 25 in the cell, or 13.7 a nm²", "abbreviations": {"vtms": "vinyltrimethylsilane, SiC5H12", "hfac": "hexafluoroacetylacetonate, C5HO2F6"}, "face": "θ-CuAl₂(001)", "about": "Part of a network of reactions for the thermal atomic layer deposition of CuAl2 on itself. The slab was cut from the crystal at rev-vdW-DF2's lattice (a = 6.044, c = 4.870 Å), and is 7.1 Å thick, with its lowest 55% of atoms held and Al outermost. In rev-vdW-DF2 it had the lowest surface energy of 29 endings of 9 low-index faces that aren't polar, each in its smallest cell, at chemical potentials midway between those of the film's equilibria with its two neighbouring solids. In rev-vdW-DF2's tests of this slab with Cl, CO and an adatom, a finer k-mesh than the energies' moved an energy of adsorption by up to 0.07 eV (5.8%), a wider cell (where the site was the same) by 0.02 eV (1.8%), and more held layers by 0.10 eV (8.0%), where the percentages are of those energies' mean size. The film is taken to be this form of the crystal, though it may grow in another, or be amorphous.", "method": "Plane-wave PAW DFT in our DFT code. rev-vdW-DF2 made the structures and vibrations, from starts that learned potentials proposed, and r²SCAN+rVV10, optB88-vdW and RPBE are single points on those structures. optB88-vdW is close kin to rev-vdW-DF2, so their agreement shows little. RPBE has no dispersion, so it binds large fragments too weakly, to the slab and to each other. A star marks what is adsorbed. Energies are electronic, with no zero-point energy unless they say so. PET-MAD ran with D3 dispersion. The slab is Al80Cu30, with its lowest 60 atoms held, in a cell of 1.83 nm² by 27.5 Å, with a dipole correction. Its k-mesh is 2×2 shifted for structures and 3×3 for energies, which are extrapolated from a Gaussian smearing of 0.2 eV. Each energy had a search for lower electronic states. rev-vdW-DF2's also tested for a magnet, and the other methods have spin only where it found one. In a bond or a structure the slab's atoms are marked (s) and the layer's (l), and z is from the slab's highest atom under the layer alone. Atoms count as bonded within 1.22 times the sum of their covalent radii plus 0.1 Å, and hollows of different stacking aren't told apart. Wavenumbers are with the slab held still, so by the reduced mass the stretch of a bond to one of its atoms is too low, by up to about half where that atom is much the lighter. The layer is held still too, so the stretch of a heavy atom's bond to one of its light atoms can be several times too low. The layer's copies are spectators, and whatever the equation names is added to them. Every structure has that same count, which stay whole on the slab but are arranged anew, and its energy is taken against the layer alone, as its own search arranged it, which needn't be the lowest way. What is added can squeeze the spectators into the rest of a small cell, which can cost more than on a wide face at this coverage. Only a metal atom that is added, bare or in a complex, may bond to spectators, and not if one of its ligands is their like. Any other bond to one counts as another species, and so as another step. Whether such a layer would form, or last at a process's temperature, isn't tested here.", "the_layer_alone_in_rev-vdW-DF2": {"copies_by_their_bonds": {"H to 2 Al": 12, "H to 1 Al": 11, "H to 1 Al and 1 Cu": 2}, "copies_under_a_slab_atom": 1, "it_rebuilds_the_face": "It moves atoms of the slab by up to about 1.4 Å."}, "known_errors": ["Against 9 binding energies of H, O and small molecules on Ru, Rh and Ir, derived from measurements, the mean absolute error was 0.33 eV (29% of the mean size) in rev-vdW-DF2, 0.49 (43%) in r²SCAN+rVV10, 0.33 (29%) in optB88-vdW and 0.29 (25%) in RPBE. In rev-vdW-DF2, all of them were too strong. RPBE's error is mostly that of NH₃ and two alkanes, which it binds too weakly or not at all. In rev-vdW-DF2, 7 differences between them of over 0.2 eV (0.61 on average) were 25% off, and 100% had the right sign. So rev-vdW-DF2 missed our pass mark (0.2 eV and 25%, with differences under 50% off and 85% right in sign). Trends between faces are barely tested. No measured case had a halogen, a precursor or a large ligand, or was on Mo or a compound.", "In all 26 whole reactions that were checked against tabulated enthalpies (of metal halides, carbonyls and RuO₄), all four methods put the way from the gaseous precursor to the film too far uphill, by a mean 1.6 to 1.9 eV a molecule (47% to 57% of the mean size). Their spread doesn't show this error, and how it's shared among the steps is unknown.", "That check is of clean faces. Among spectators only two values were checked, water's binding among O on Ru and CO's barrier to burning among O on Rh (with 0.44 of a layer, against the measured 0.5), and the mean absolute error was 0.18 eV (20% of the mean size) in rev-vdW-DF2, 0.33 (37%) in r²SCAN+rVV10, 0.18 (21%) in optB88-vdW and 0.27 (30%) in RPBE. These are too few for a pass.", "A lower arrangement may exist. A fragment that is no step's reactant has seldom had such a start.", "Of 161 random states and tops on covered faces, a search twice as long from another seed found one lower by over 0.1 eV for 29 (18%), by 1.12 eV at most, and only a higher one for 25. It found one for 1 of the 2 that had none.", "In 14 random cases with no spin in the narrower cells, VASP's r²SCAN+rVV10 gave the saddles' heights over their two ends within 0.008 eV of this program's on average (1.0% of their mean size), and 0.04 eV at worst."], "search": "The learned potential PET-MAD relaxed 112 starts, and then 64 changes to the lowest. The starts brought the free molecule down onto the layer or into a hole in it, or took its poses from the clean face, so a lower form may lie behind a barrier. Some were set aside, as it broke up (12 starts); one of the slab's atoms left its site (1 start). Another learned potential relaxed the lowest again. DFT relaxed 6 of the proposed structures. The given state is from one that was taken from the path of a step.", "reaction": "Cu(hfac)(vtms)(g) → Cu(hfac)(vtms)*", "its_energy_eV": {"covered": {"rev-vdW-DF2": -2.68, "r²SCAN+rVV10": -2.7, "optB88-vdW": -3.14, "RPBE": -0.1, "range": "3.04 eV, 141% of their mean size (0.46 eV without RPBE)", "signs": "agree"}, "clean": {"rev-vdW-DF2": -3.35, "r²SCAN+rVV10": -3.55, "optB88-vdW": -3.68, "RPBE": -1.24}}, "rise_from_the_clean_face_eV": {"rev-vdW-DF2": 0.67, "r²SCAN+rVV10": 0.85, "optB88-vdW": 0.54, "RPBE": 1.14, "range": "0.60 eV, 75% of their mean size (0.31 eV without RPBE)", "signs": "agree"}, "entrance": "PET-MAD pressed the molecule through the layer onto the slab and lifted it off in several ways, and DFT relaxed only the highest point of the lowest one or two, with the height of its centre held and springs that keep its bonds from stretching far, which can raise it. A point whose layer then moved by over 0.8 Å is passed over, so the easiest way in may be lower. It lay 3.7 Å from the slab, and at -0.51 eV against the free molecule in rev-vdW-DF2. So no clear barrier over the gas was seen, but the potential may hide one further in. The layer moved by up to 0.4 Å in that relaxation, so a point further in may lie higher.", "in_rev-vdW-DF2": {"bonded": "Cu to 3 Al; O to 1 Al; C to 1 Al; O to 2 Al", "bonded_on_the_clean_face": "Cu to 3 Al; O to 1 Al (×2); C to 1 Al", "bonds_to_the_slab_Å": {"Cu1–Al(s)": [2.53, 2.58, 2.78], "O20–Al(s)": [1.82], "C21–Al(s)": [2.08], "O25–Al(s)": [1.89, 2.01]}, "own_bonds_Å": {"Cu1–C2": 2.13, "Cu1–C5": 2.15, "C2–C5": 1.38, "C5–Si7": 1.9, "Si7–C8": 1.88, "Si7–C12": 1.88, "Si7–C16": 1.87, "Cu1–O20": 2.1, "O20–C21": 1.46, "C21–C22": 1.5, "C22–C24": 1.34, "C24–O25": 1.36, "C24–C26": 1.51, "C26–F27": 1.36, "C26–F28": 1.35, "C26–F29": 1.35, "C21–C30": 1.53, "C30–F31": 1.37, "C30–F32": 1.36, "C30–F33": 1.36}, "bader_charge_e": -2.44, "bader_charges_e": {"Cu1": -0.04, "C2": -0.11, "C5": -0.71, "Si7": 2.79, "C8": -0.72, "C12": -0.7, "C16": -0.72, "O20": -1.25, "C21": -0.05, "C22": 0.01, "C24": 0.52, "O25": -1.43, "C26": 1.76, "F27": -0.63, "F28": -0.62, "F29": -0.62, "C30": 1.69, "F31": -0.63, "F32": -0.63, "F33": -0.65}, "work_function_eV": {"the_layer_alone": 5.19, "with_it": 4.73}, "to_the_nearest_spectators_Å": ["H11–H(l) 2.20", "O20–H(l) 2.28", "H18–H(l) 2.44"], "structure_Å": "Cu1 0.00 0.00 1.09; C2 -1.30 0.32 2.74; H3 -1.38 1.41 2.78; H4 -2.23 -0.21 2.50; C5 -0.19 -0.36 3.20; H6 0.63 0.25 3.58; Si7 -0.17 -2.22 3.61; C8 -1.75 -2.97 2.94; H9 -2.64 -2.57 3.45; H10 -1.75 -4.06 3.07; H11 -1.86 -2.78 1.86; C12 -0.15 -2.28 5.49; H13 0.75 -1.80 5.90; H14 -0.15 -3.33 5.83; H15 -1.03 -1.79 5.92; C16 1.37 -3.06 2.95; H17 2.27 -2.68 3.45; H18 1.49 -2.91 1.87; H19 1.31 -4.14 3.13; O20 2.07 -0.33 1.06; C21 3.17 0.54 1.49; C22 2.67 1.62 2.41; H23 2.45 1.40 3.45; C24 2.56 2.88 1.96; O25 2.93 3.19 0.68; C26 2.09 4.02 2.83; F27 0.83 4.40 2.52; F28 2.90 5.09 2.72; F29 2.08 3.65 4.14; C30 4.18 -0.27 2.31; F31 3.68 -0.70 3.50; F32 5.26 0.51 2.59; F33 4.65 -1.39 1.69; Al(s) -0.89 -1.12 -1.00; Al(s) 1.99 -0.70 -0.72; Al(s) -0.11 1.48 -1.02; Al(s) 3.82 1.61 -0.17; Al(s) 2.08 3.74 -0.91; H(l) -1.76 -3.60 -0.17; H(l) 3.48 -1.51 -0.29; H(l) 0.17 -4.68 0.82"}, "notes": ["Cu(hfac)(vtms)* is bound differently on the clean face (Cu to 3 Al; O to 1 Al (×2); C to 1 Al), so the two faces' values are of unlike states."], "doubts": ["Some of these results are doubtful; see the notes after them."], "notes_on_the_results": {"doubts": ["Cu(hfac)(vtms)*, with the layer, moves an atom of the slab by about 1.41 Å, so it doesn't simply lie on the face as that was cut.", "On PET-MAD 12 of 112 starts of Cu(hfac)(vtms)* broke up, so it may split where it reaches the slab, as most of those starts put it in a ready hole in the layer. Its state is only the lowest that stayed whole.", "On PET-MAD 40 of 112 starts of Cu(hfac)(vtms)* on the clean face broke up, so it may split as it lands. Its state is only the lowest that stayed whole."]}, "run_times": ["a search for a fragment's layers with the learned potential PET-MAD (153 atoms): 3,264 s on 16 vCPUs (AMD EPYC).", "anneals by molecular dynamics, and relaxations with a learned potential, and not DFT (135 atoms): 103 s on one shared H100.", "relaxations with a learned potential, and not DFT, 2 runs (135 to 168 atoms): 2 s each on one shared H100.", "rev-vdW-DF2 relaxation of a slab in our DFT code, 11 runs (135 to 168 atoms): 84 to 846 s each on 16 vCPUs (AMD EPYC, Intel Xeon).", "rev-vdW-DF2 single point on a slab in our DFT code, with a search for lower electronic states, 7 runs (135 to 168 atoms): 34 to 1,001 s each on 16 vCPUs (AMD EPYC, Intel Xeon).", "a search for a fragment's poses with the learned potential PET-MAD (143 atoms): 3,573 s on 16 vCPUs (AMD EPYC).", "a search for a fragment's poses among spectators with the learned potential PET-MAD (168 atoms): 5,455 s on 16 vCPUs (Intel Xeon).", "r²SCAN+rVV10 single point on a slab in our DFT code, with a search for lower electronic states, 4 runs (135 to 168 atoms): 260 to 522 s each on 16 vCPUs (AMD EPYC, Intel Xeon).", "optB88-vdW single point on a slab in our DFT code, with a search for lower electronic states, 4 runs (135 to 168 atoms): 105 to 224 s each on 16 vCPUs (AMD EPYC, Intel Xeon).", "RPBE single point on a slab in our DFT code, with a search for lower electronic states, 4 runs (135 to 168 atoms): 71 to 117 s each on 16 vCPUs (AMD EPYC, Intel Xeon).", "rev-vdW-DF2 force constants of an adsorbate by finite differences in our DFT code, 6 runs (168 atoms): 771 to 2,637 s each on 16 vCPUs (AMD EPYC, Intel Xeon).", "rev-vdW-DF2 relaxation with a molecule's height held in our DFT code, with the learned potential PET-MAD choosing the steps, 2 runs (168 atoms): 816 to 1,021 s each on 16 vCPUs (Intel Xeon)."]}